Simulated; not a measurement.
{"step": "SiHF2* → SiF2* + H*", "face": "Ir(111)", "about": "Part of a network of reactions for the thermal atomic layer deposition of Ir on itself. The slab was cut from the crystal at rev-vdW-DF2's lattice (a = 3.859 Å), and is 11.1 Å thick, with its lowest 67% of atoms held. In rev-vdW-DF2's tests of this slab with Cl, CO and an adatom, a finer k-mesh than the energies' moved an energy of adsorption by up to 0.02 eV (1.0%), a wider cell (where the site was the same) by 0.05 eV (2.3%), and more held layers by 0.06 eV (2.9%), where the percentages are of those energies' mean size.", "method": "Plane-wave PAW DFT in our DFT code. rev-vdW-DF2 made the structures and vibrations, from starts that learned potentials proposed, and r²SCAN+rVV10, optB88-vdW and RPBE are single points on those structures. optB88-vdW is close kin to rev-vdW-DF2, so their agreement shows little, and RPBE has no dispersion, so it binds large fragments too weakly. A star marks what is adsorbed. Each fragment is alone in its cell on a clean face, where a film that grows is crowded and rough. Energies are electronic, with no zero-point energy unless they say so. The slab is Ir96, with its lowest 64 atoms held, in a cell of 1.03 nm² by 27.5 Å, with a dipole correction. Its k-mesh is 2×2 shifted for structures and 3×3 shifted for energies, which are extrapolated from a Gaussian smearing of 0.2 eV. Each energy had a search for lower electronic states. rev-vdW-DF2's also tested for a magnet, and the other methods have spin only where it found one. Wavenumbers are with the slab held still, so by the reduced mass the stretch of a bond to one of its atoms is too low, by up to about half where that atom is much the lighter. Reactants and products are each at their lowest found, and apart, from runs that aren't among those timed here. Atoms count as bonded within 1.22 times the sum of their covalent radii plus 0.1 Å, and hollows of different stacking aren't told apart.", "search": "The learned potential PET-MAD began 18 scans and 40 guesses with the bonds half made, and refined the lowest, which it also tried at 24 other places. Another learned potential climbed from 32 copies of the lowest tops. DFT tried 2 of the lowest paths, and a lower one may exist. Moves between sites and conformers are taken to be faster than the step. One calculator jumped between all these structures, which is the likely cause of any warning on its trajectory's energy.", "known_errors": ["Against 15 barriers of small molecules on Ru, Rh, Ir and NiAl, derived from measurements (three are those of functionals that match molecular beams, one of them RPBE), the mean absolute error was 0.41 eV (46% of the mean size) in rev-vdW-DF2, 0.50 (55%) in r²SCAN+rVV10, 0.35 (39%) in optB88-vdW and 0.16 (18%) in RPBE. On average rev-vdW-DF2 put the 7 from the gas 0.56 eV (77%) too low, the 5 splittings on the surface 0.29 eV (31%) too low and the 3 recombinations 0.28 eV (22%) too high. In rev-vdW-DF2, 29 differences between them of over 0.2 eV (0.87 on average) were 58% off, and 86% had the right sign. So rev-vdW-DF2 missed our pass mark (0.2 eV and 25%, with differences under 50% off and 85% right in sign). RPBE met it. Trends between faces are barely tested. No measured case had a halogen, a precursor or a large ligand, or was on Mo or a silicide.", "A random 162 steps were searched again on PET-MAD alone, about three times as hard and from another seed. In rev-vdW-DF2 its top was over 0.1 eV lower (about 14% of a typical barrier) in 24, and that much higher in 11. Only 10 of the lower ones were converged saddles that lead to the products, and those were at most 0.5 eV lower.", "As a test of the program alone, VASP made r²SCAN+rVV10 single points on the same structures for 1099 steps of smaller fragments without spin. Its barriers differed from our DFT code's by a mean 0.004 eV (0.6% of their mean size), and by at most 0.03."], "outcome": "The top is a saddle that was converged on DFT's forces, with a negative curvature along its mode. DFT relaxations from its two sides gave the structures before and after it. Those could stop at 0.05 eV/Å, so either may be a shelf and no true minimum. The saddle's mode hardly changes the reacting Si–H distance, so it's mainly another motion, such as a turn, a slide or an approach to the slab.", "top_above_the_reactants_eV": {"rev-vdW-DF2": 0.05, "r²SCAN+rVV10": 0.05, "optB88-vdW": 0.07, "RPBE": 0.06, "range": "0.02 eV, of values near zero (0.02 eV without RPBE)"}, "reaction_energy_eV": {"rev-vdW-DF2": -1.02, "r²SCAN+rVV10": -1.17, "optB88-vdW": -0.91, "RPBE": -0.93, "range": "0.26 eV, 26% of their mean size (0.26 eV without RPBE)", "signs": "agree"}, "rates": {"about": "By transition-state theory, at kT/h over the highest in free energy of the top and the two sides, with no tunnelling, diffusion or count of equivalent paths. Where two fragments meet, a constant is per site, and is to be multiplied by both coverages. The adsorbate's atoms vibrate harmonically on a rigid slab, with imaginary modes and those under 50 cm⁻¹ raised to that, which understates the entropy of what is loosely bound.", "°C": [200, 300, 400], "forward": {"rev-vdW-DF2_zero_point_change_to_the_top_eV": -0.01, "rev-vdW-DF2_prefactor_over_the_top_at_300_°C_per_s": "1.4e+12", "log10_rate_constant_per_s": {"rev-vdW-DF2": [11.7, 11.8, 11.9], "r²SCAN+rVV10": [11.8, 11.8, 11.9], "optB88-vdW": [11.5, 11.6, 11.7], "RPBE": [11.6, 11.7, 11.8], "range": [0.3, 0.2, 0.2], "range_without_RPBE": [0.3, 0.2, 0.2]}}, "backward": {"rev-vdW-DF2_zero_point_change_to_the_top_eV": 0.02, "rev-vdW-DF2_prefactor_over_the_top_at_300_°C_per_s": "3.4e+12", "log10_rate_constant_per_s": {"rev-vdW-DF2": [0.9, 2.9, 4.3], "r²SCAN+rVV10": [-0.7, 1.6, 3.2], "optB88-vdW": [1.8, 3.7, 5.0], "RPBE": [1.8, 3.6, 4.9], "range": [2.5, 2.1, 1.8], "range_without_RPBE": [2.5, 2.1, 1.8]}}}, "in_rev-vdW-DF2": {"apart": {"SiHF2*": "Si to 1 Ir", "SiF2*": "Si to 2 Ir", "H*": "H to 1 Ir"}, "along_the_path": {"before": {"eV_against_the_top_on_the_structures_mesh": -0.04, "parting_Si2–H3_Å": 1.49, "bonded": "Si to 1 Ir"}, "top": {"eV_against_the_top_on_the_structures_mesh": 0.0, "parting_Si2–H3_Å": 1.51, "bonded": "Si to 1 Ir"}, "after": {"eV_against_the_top_on_the_structures_mesh": -1.04, "parting_Si2–H3_Å": 2.23, "bonded": "Si to 2 Ir; H to 1 Ir"}}, "at_the_top": {"bonds_to_the_slab_Å": {"Si2–Ir(s)": [2.34]}, "own_bonds_Å": {"F1–Si2": 1.61, "Si2–H3": 1.51, "Si2–F4": 1.61}, "bader_charge_e": 0.41, "bader_charges_e": {"F1": -0.85, "Si2": 2.74, "H3": -0.63, "F4": -0.85}, "work_function_eV": {"clean": 5.75, "with_it": 6.16}, "d_band_centre_of_the_bonded_atoms_when_clean_eV": -2.13, "largest_move_of_a_slab_atom_Å": 0.1, "wavenumbers_cm-1": "49i 26 58 161 172 292 324 749 771 798 859 2025", "structure_Å": "F1 0.00 0.00 3.11; Si2 1.41 -0.28 2.38; H3 2.25 0.94 2.66; F4 2.09 -1.48 3.21; Ir(s) 1.18 -0.76 0.10"}}, "run_times": ["a search for a fragment's poses with the learned potential PET-MAD (100 atoms): 472 s on 16 vCPUs (AMD EPYC).", "a search for a step's saddles with the learned potential PET-MAD (100 atoms): 1,558 s on 16 vCPUs (Intel Xeon).", "rev-vdW-DF2 search for a saddle and its ends in our DFT code, with the learned potential PET-MAD choosing the steps, 2 runs (100 atoms): 756 to 1,044 s each on 16 vCPUs (AMD EPYC).", "rev-vdW-DF2 relaxation of a slab in our DFT code (96 atoms): 58 s on 16 vCPUs (AMD EPYC).", "rev-vdW-DF2 single point on a slab in our DFT code, with a search for lower electronic states, 3 runs (96 to 100 atoms): 30 to 589 s each on 16 vCPUs (AMD EPYC).", "r²SCAN+rVV10 single point on a slab in our DFT code, with a search for lower electronic states, 2 runs (96 to 100 atoms): 206 to 243 s each on 16 vCPUs (AMD EPYC).", "optB88-vdW single point on a slab in our DFT code, with a search for lower electronic states, 2 runs (96 to 100 atoms): 52 to 108 s each on 16 vCPUs (AMD EPYC).", "RPBE single point on a slab in our DFT code, with a search for lower electronic states, 2 runs (96 to 100 atoms): 39 to 58 s each on 16 vCPUs (AMD EPYC).", "searches for saddles and their ends with a learned potential, and not DFT (100 atoms): 13 s on one shared H100.", "rev-vdW-DF2 force constants of an adsorbate by finite differences in our DFT code (100 atoms): 943 s on 16 vCPUs (AMD EPYC)."]}